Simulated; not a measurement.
{"formula": "Cu2HgSiSe4", "space_group": "Pmn2_1", "property": "point defect", "of": {"defect": "Hg on Cu's site"}, "method": {"name": "r²SCAN supercell at one k-point, searched from several starting structures in PBEsol, corrected for its size, and set against HSE06's band edges", "program": "VASP 6.6.1, with our DFT code for the band edges and the permittivity, and pydefect 0.10.1 for the correction", "known_error": "This sort of defect wasn't checked systematically, but donors' levels deeper than 0.1 eV were 0.4 eV from measured ones on average, and anion vacancies' 0.6 eV; formation energies were 0.5 eV off for Schottky and Frenkel pairs, nearly all in halides, and a like calculation of neutral oxygen vacancies was 0.8 eV off."}, "notes": ["Charges from +1 to −1 were calculated, in a supercell of 48 atoms whose images lie 9.5 Å apart. There, at one mean-value k-point, away from Γ, VASP relaxed nine defect structures with PBEsol, and then, with r²SCAN, the best at each charge that the defect held. A relaxation stops, often at its first step in the second functional, once it is predicted to gain under 4 meV more in the first or 8 meV in the second, and that gain is counted. One that runs out of steps may have up to 50 meV left. The size correction (after Kumagai and Oba) uses a static permittivity of 11.8 to 17.4 by axis, from our DFT code's perturbation theory with r²SCAN. That functional gives this crystal a direct gap of only 0.30 eV, so the permittivity is a rough one, from a coarse k-mesh that avoids the points of high symmetry.", "The remaining notes are on the crystal's structure and ground state.", "The ground state's two gaps alone don't show whether spin–orbit coupling has inverted the bands.", "r²SCAN puts Cu's and Ag's filled d levels too high, so such a compound's gap is typically 0.6 to 1.1 eV too narrow, and can close."], "structure": {"cell": {"a": 8.035, "b": 6.81, "c": 6.589}, "sites": [["Cu", "4b", 0.2517, 0.1738, 0], ["Hg", "2a", 0, 0.6493, 0.002], ["Si", "2a", 0, 0.3214, 0.4939], ["Se", "2a", 0, 0.2886, 0.8426], ["Se", "2a", 0, 0.6492, 0.4066], ["Se", "4b", 0.2268, 0.1574, 0.3642]], "relaxed_in": "r²SCAN", "starting_structure": "a calculated one from the Materials Project"}, "values": {"host_band_gap_eV": 1.05, "stable_charges": [1, 0], "further_charges_may_be_stable": true, "transition_levels": [{"charges": "+1/0", "above_valence_band_eV": 1.04, "below_conduction_band_eV": 0.01, "kind": "shallow donor"}], "formation_energy_with_fermi_level_at_valence_band_top_eV": {"+1": -0.13, "0": 0.91, "-1": 2.33}, "formation_energy_with_fermi_level_in_mid_gap_eV": 0.39, "growth_for_these_energies": {"favours_the_defect": "most", "chemical_potentials_from_elements_at_0_K_eV": {"Hg": 0.0, "Cu": -0.09}, "in_equilibrium_with": ["elemental Hg", "solid Hg₂SiSe₄ (structure by analogy)"]}, "opposite_growth": {"chemical_potentials_from_elements_at_0_K_eV": {"Hg": 0.0, "Cu": -0.06}, "in_equilibrium_with": ["solid Cu₃SiSe₄ from OQMD"], "adds_to_formation_energy_eV": 0.03}}, "ground_state": {"method": "r²SCAN", "program": "our DFT code", "energy_above_hull_meV_per_atom": 0, "magnetic_order": "none"}, "notes_on_the_results": {"notes": ["Aligned by the mean electrostatic potential, HSE06's valence-band top lies 0.58 eV below r²SCAN's, and its conduction-band bottom 0.16 eV above r²SCAN's, whose gap is 0.31 eV with the supercell's settings. These values leave out spin–orbit coupling, which narrows the ground state's gap by 0.02 eV. Unless it is said below, a deep level stays put while those edges move, so its depth changes by that edge's shift.", "The level (+1/0) is shallow: no deeper state of its electron was found by a search that began in PBEsol, and a hydrogen-like model with a calculated band mass of 0.11 free-electron masses binds it by under 0.01 eV. No negative state was found to be stable in the gap (though the crossing (+1/−1) lies only 0.19 eV inside the conduction band).", "At a charge of +1, it has 4 Se at 2.62 to 2.66 Å, where Cu had 4 Se at 2.40 to 2.43 Å.", "At a charge of −1 it or the atoms near it can rearrange, but the best such structure that was found misses being stable by 0.38 eV where it comes nearest: it has 1 Hg at 2.61 Å and 3 Se at 2.66 to 2.80 Å, where Cu had 4 Se at 2.40 to 2.43 Å, and lies 1.5 Å off the site, and one Se atom has moved 0.9 Å off its site.", "At a charge of −1 each of the search's usual starting structures that settled in PBEsol left the extra electrons in its conduction band, which lies too low, or just below it, in an orbital that reaches far from the defect. In the perfect supercell, the best of nine other k-points puts the lowest empty level 0.39 eV higher than the usual one does. So four distorted starting structures were relaxed again at that k-point, whose total energies can't be set against the usual one's. The lowest structure that kept those electrons localised was relaxed in r²SCAN at the usual k-point, and kept them there too. Their orbital's largest share, 12%, is on one Se. In that structure the added Hg and one Hg have closed up from 3.85 to 2.61 Å apart, and have 9% and 11% of the orbital.", "With the Fermi level less than 0.13 eV above the valence-band top its energy is below zero, so it would form until it had pushed the Fermi level back.", "A DX centre isn't ruled out, since the search tried only a few distorted starting structures at a charge of −1. Only the nearest neighbours are listed, so longer bonds may be left out."]}, "run_times": {"this_property": ["Our DFT code, HSE06 single point with band energies (16 atoms, 54 k-points, bands at 1 k-point): 3.5 min on 16 vCPUs (AMD EPYC).", "Our DFT code, r²SCAN single point with band energies (16 atoms, 54 k-points, bands at 4 k-points): 27 s on 4 vCPUs (AMD EPYC).", "Our DFT code, r²SCAN DFPT permittivity and Born charges with their ground state (16 atoms, 36 k-points): 6.0 min on 16 vCPUs (AMD EPYC).", "Our DFT code, r²SCAN DFPT Γ-point phonons with their ground state (16 atoms, 36 k-points): 62 min on 16 vCPUs (AMD EPYC).", "pydefect, finite-size charge corrections, 9 runs: 2 to 3 s each on 4 vCPUs, summing to 20 s.", "Its runs, timed or not, include those on the perfect crystal, and any on an element, but not those behind its hull of competing phases."]}}